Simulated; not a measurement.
{"material": "amorphous Ge₂₅Si₁₈Te₃₉S₁₈", "family": "selector and phase-change alloys", "design": {"base": "Te", "second": "Ge", "second_percent": 25, "third": "Si", "third_percent": 18, "fourth": "S", "fourth_percent": 18}, "nominal_atomic_percent": {"Ge": 25.0, "S": 18.0, "Si": 18.0, "Te": 39.0}, "method": "One cell of this glass, which learned potentials quenched from the melt and DFT then relaxed. One cell's values scatter about the glass's. The melts were cooled under a load, which was chosen to bring six trial glasses near their measured densities. So fast a quench leaves more disorder than a real glass has, and the composition may really crystallise or unmix. VASP then calculated the cells in r²SCAN+rVV10 at one k-point, without spin. A cell counts as relaxed if no force is over 0.15 eV/Å. A learned potential proposes how the ions follow a strain or a field, and directions in which it slides are pinned. That can leave one cell's modulus a fifth too high. The moduli are Voigt's averages, an upper bound. Neighbours are counted within 0.4 Å of the sum of their covalent radii but not across four-membered rings, and their means are over the atoms. The mean bond length averages each kind of bond's median. The formation energy is from the elements' crystals and molecules, whose runs had their own cutoff and k-meshes, with no correction. The electrons' responses are plain r²SCAN's. The spectrum is of independent electrons on a finer mesh, with the empty bands raised by HSE06's shift. Tauc's line is fitted where α is 100,000 to 400,000 per cm. The index is at 1550 nm, from that spectrum alone. The index leaves out the defects' absorption, below the Tauc gap or under 0.25 eV in r²SCAN. A nearly gapless cell's index can be a fifth from the others'.", "check_against_measurements": {"summary": "Against measurements on chalcogenide films and glasses, this method's mean error, and its root-mean-square error in a change, were: density 3% low and 4% (32 cases, and 1 with no value); Young's modulus 14% low and 20% (32 cases); index 7% high and 11% (18 cases); dielectric constant κ 4% high and 24% (8 cases, and 2 with no value); Tauc gap 22% low and 29% (27 cases). Over amorphous materials of all sorts, they were 1% high and 2% for 50 bond lengths, and 1% high and 13% for 53 coordination numbers. Between like materials the Tauc gap did no better than predicting no change. There were too few cases to judge dielectric constant κ. No formation energy or thermal conductivity was compared.", "properties": {"density": {"bar": "met", "least_change_taken_as_resolved": "10%"}, "Young's modulus": {"bar": "missed, with an error in a change of 20%, against a bar of 13% and 44% for predicting no change", "least_change_taken_as_resolved": "22%"}, "refractive index": {"bar": "missed, with an error in a change of 11%, against a bar of 3.5% and 22% for predicting no change", "least_change_taken_as_resolved": "13%"}, "mean bond length": {"bar": "missed, with an error in a change of 2.7% among films, against a bar of 2% and 22% for predicting no change", "least_change_taken_as_resolved": "4%"}, "mean coordination number": {"bar": "missed, with an error in a change of 13% (15% among films), against a bar of 10% and 69% for predicting no change", "least_change_taken_as_resolved": "17%"}}, "failed": {"Tauc gap, between like materials": "an error in a change of 29%, against a bar of 9% and 24% for predicting no change"}}, "atoms_in_the_cell": {"Ge": 25, "S": 18, "Si": 18, "Te": 39}, "density_g_per_cm3": 4.161, "youngs_modulus_gpa": 18.339, "mean_coordination": 2.82, "mean_bond_length_angstrom": 2.506, "formation_energy_ev_per_atom": -0.12, "bulk_modulus_gpa": 15.35, "shear_modulus_gpa": 7.049, "failures": [], "structure_from_the_learned_potential": {"cubic_cell_side_angstrom": 14.589, "positions_angstrom": {"Ge": [[14.386, 11.799, 1.999], [7.084, 11.289, 2.812], [3.979, 2.262, 8.468], [6.794, 13.542, 1.891], [5.193, 10.899, 4.423], [4.434, 4.293, 11.246], [1.881, 11.521, 5.112], [1.486, 9.061, 10.512], [0.444, 2.727, 13.39], [11.983, 8.286, 1.613], [2.685, 11.054, 11.561], [9.397, 10.347, 3.131], [8.923, 0.354, 7.322], [4.208, 0.229, 11.371], [1.208, 3.805, 2.038], [4.36, 2.699, 0.617], [10.349, 8.088, 3.566], [3.953, 0.247, 14.543], [12.378, 6.268, 14.418], [10.222, 6.643, 11.294], [8.488, 1.459, 14.584], [10.931, 5.774, 6.909], [4.454, 11.84, 8.652], [6.502, 1.056, 4.691], [11.996, 12.216, 1.951]], "S": [[14.479, 1.483, 8.409], [7.636, 6.37, 1.671], [12.536, 4.218, 9.851], [5.631, 7.742, 9.04], [2.992, 7.487, 11.379], [13.15, 7.542, 8.867], [8.652, 9.481, 8.421], [1.303, 5.908, 2.995], [10.984, 0.31, 6.152], [11.922, 13.59, 9.662], [9.559, 1.128, 10.485], [4.172, 7.05, 1.518], [8.592, 12.434, 9.678], [8.581, 9.998, 12.09], [10.192, 13.084, 12.678], [12.505, 1.298, 12.27], [7.594, 6.292, 5.229], [6.315, 9.436, 5.795]], "Si": [[0.769, 12.854, 0.061], [11.694, 1.03, 10.285], [9.402, 10.495, 10.163], [8.261, 7.945, 11.632], [10.015, 13.639, 10.638], [6.058, 7.744, 2.25], [12.065, 14.0, 13.226], [0.618, 2.737, 6.826], [6.015, 7.665, 4.653], [4.956, 8.178, 11.097], [8.789, 6.3, 3.457], [11.718, 2.254, 6.413], [3.413, 5.824, 3.122], [12.253, 7.856, 10.793], [12.577, 2.419, 8.664], [7.726, 7.848, 9.394], [13.012, 5.507, 8.217], [10.096, 3.795, 5.751]], "Te": [[2.8, 1.709, 6.208], [14.477, 9.191, 2.172], [9.116, 5.642, 9.034], [2.533, 2.3, 10.674], [6.84, 13.978, 13.922], [4.879, 4.627, 8.587], [13.812, 12.242, 12.786], [1.165, 0.72, 0.686], [4.064, 12.737, 5.985], [5.283, 10.642, 11.52], [6.693, 3.544, 14.313], [2.968, 9.95, 3.345], [2.384, 13.09, 9.92], [3.9, 6.6, 5.436], [10.43, 4.929, 13.167], [11.907, 10.351, 10.379], [2.89, 11.641, 14.125], [13.343, 3.902, 0.76], [2.535, 4.372, 14.219], [4.351, 14.105, 2.565], [13.94, 7.4, 12.585], [11.417, 8.125, 5.913], [0.251, 13.251, 4.101], [10.224, 4.236, 3.264], [11.695, 0.057, 1.03], [5.741, 0.441, 9.035], [10.998, 12.009, 4.318], [6.309, 9.81, 0.817], [0.528, 10.436, 7.026], [6.437, 2.483, 11.708], [13.682, 2.538, 4.83], [8.426, 0.814, 2.716], [6.34, 6.827, 12.734], [7.511, 13.327, 5.64], [4.425, 3.499, 3.109], [2.872, 9.5, 8.138], [7.905, 2.861, 6.561], [0.816, 5.176, 7.477], [10.506, 10.396, 0.637]]}}, "structure_relaxed_by_dft": {"cubic_cell_side_angstrom": 14.647, "positions_angstrom": {"Ge": [[14.468, 11.929, 2.027], [7.125, 11.476, 3.066], [3.98, 2.298, 8.487], [6.882, 13.654, 1.937], [5.138, 10.967, 4.493], [4.501, 4.271, 11.29], [1.824, 11.673, 5.174], [1.444, 9.105, 10.622], [0.431, 2.683, 13.419], [12.063, 8.358, 1.661], [2.688, 11.111, 11.612], [9.439, 10.484, 3.349], [8.777, 0.481, 7.352], [4.294, 0.257, 11.427], [1.208, 3.799, 2.056], [4.368, 2.734, 0.562], [10.435, 8.22, 3.644], [4.049, 0.249, 14.602], [12.098, 6.047, 14.551], [10.226, 6.507, 11.257], [8.524, 1.594, 0.066], [11.004, 5.797, 6.991], [4.472, 11.691, 8.664], [6.368, 1.059, 4.642], [12.047, 12.287, 1.993]], "S": [[14.609, 1.479, 8.375], [7.699, 6.449, 1.751], [12.718, 4.169, 9.888], [5.624, 7.83, 9.056], [3.001, 7.537, 11.385], [13.403, 7.471, 9.039], [8.72, 9.412, 8.388], [1.327, 5.957, 2.935], [10.91, 0.345, 6.337], [12.11, 13.563, 9.692], [9.69, 1.033, 10.39], [4.242, 7.142, 1.536], [8.771, 12.404, 9.546], [8.715, 9.962, 12.048], [10.205, 13.083, 12.626], [12.563, 1.216, 12.302], [7.64, 6.368, 5.292], [6.348, 9.508, 5.826]], "Si": [[0.75, 12.9, 0.033], [11.832, 0.946, 10.285], [9.498, 10.455, 10.105], [8.325, 7.913, 11.605], [10.164, 13.602, 10.572], [6.119, 7.823, 2.313], [12.056, 13.992, 13.255], [0.613, 2.725, 6.756], [6.059, 7.725, 4.711], [4.963, 8.241, 11.122], [8.866, 6.438, 3.535], [11.738, 2.256, 6.485], [3.426, 5.878, 3.086], [12.277, 7.767, 10.859], [12.704, 2.39, 8.688], [7.728, 7.831, 9.379], [13.083, 5.511, 8.277], [10.173, 3.858, 5.777]], "Te": [[2.827, 1.723, 6.182], [14.559, 9.381, 2.287], [9.031, 5.593, 8.997], [2.55, 2.319, 10.7], [6.941, 14.104, 14.033], [4.845, 4.685, 8.625], [13.753, 12.155, 12.937], [1.166, 0.68, 0.635], [4.056, 12.819, 6.086], [5.286, 10.683, 11.61], [6.704, 3.619, 14.34], [2.885, 10.034, 3.44], [2.493, 13.136, 9.913], [3.919, 6.645, 5.423], [10.413, 4.614, 12.924], [11.991, 10.269, 10.276], [2.858, 11.656, 14.179], [13.412, 3.761, 0.717], [2.487, 4.369, 14.265], [4.418, 14.271, 2.618], [13.762, 7.357, 12.805], [11.564, 8.094, 5.977], [0.306, 13.468, 4.085], [10.358, 4.384, 3.311], [11.606, 0.037, 0.98], [5.847, 0.583, 9.124], [11.17, 12.139, 4.408], [6.393, 9.951, 0.997], [0.422, 10.621, 7.087], [6.521, 2.458, 11.716], [13.668, 2.464, 4.829], [8.424, 0.95, 2.8], [6.372, 6.909, 12.761], [7.499, 13.426, 5.6], [4.45, 3.561, 3.077], [2.706, 9.502, 8.154], [7.91, 2.984, 6.445], [0.766, 5.177, 7.35], [10.462, 10.485, 0.83]]}}, "run_times": ["melt and quench on a learned NEP in LAMMPS, and an anneal on PET-MAD-S 1.6, 6 runs (100 atoms): 792 to 859 s each on 4 vCPUs (Intel Xeon).", "r²SCAN+rVV10 relaxation in VASP, 6 runs (100 atoms): 641 to 2,572 s each on 16 vCPUs (AMD EPYC).", "r²SCAN response to a field in VASP, 4 runs (100 atoms): 2,059 to 3,587 s each on 16 vCPUs (AMD EPYC).", "r²SCAN+rVV10 force constants in VASP, 4 runs (100 atoms): 599 to 896 s each on 16 vCPUs (AMD EPYC, Intel Xeon).", "r²SCAN+rVV10 elastic constants in VASP, 6 runs (100 atoms): 1,021 to 1,768 s each on 16 vCPUs (AMD EPYC).", "HSE06 levels in VASP, 4 runs (100 atoms): 138 to 273 s each on 16 vCPUs (AMD EPYC).", "r²SCAN optical spectrum in VASP, 4 runs (100 atoms): 660 to 1,052 s each on 16 vCPUs (AMD EPYC)."]}